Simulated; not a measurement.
{"formula": "RbNiF3", "space_group": "Pm-3m", "property": "altermagnetism and spin splitting", "method": {"name": "r²SCAN+U (U = 2.4 eV on Ni)", "program": "dft", "known_error": "Its classing of a given order agreed with a second analysis for all 137 antiferromagnets in our tests, so it is as sure as the calculated order and structure."}, "notes": ["In the calculated order, spins are opposed in all of the Ni–Ni pairs at 4.08 Å and in none at 5.77 Å. The real crystal's pattern can be another.", "The remaining notes are on the crystal's structure and ground state.", "In our tests on five chlorides and bromides, the gap in r²SCAN with a U was up to 1.5 eV too narrow. We have tested no fluoride, whose gap may be several eV too narrow.", "r²SCAN+U can choose the wrong magnetic order, or give one to a crystal that really has none."], "structure": {"cell": {"a": 4.078}, "sites": [["Rb", "1a", 0, 0, 0], ["Ni", "1b", 0.5, 0.5, 0.5], ["F", "3c", 0, 0.5, 0.5]], "relaxed_in": "r²SCAN+U (U = 2.4 eV on Ni)", "starting_structure": "a calculated one from the Materials Cloud three-dimensional crystals database, as copied in the data set Massive Atomic Diversity"}, "values": {"is_altermagnet": false, "largest_spin_moment_within_a_sphere_μB": 1.75}, "ground_state": {"method": "r²SCAN+U", "program": "dft", "energy_above_hull_meV_per_atom": 0, "magnetic_order": "antiferromagnetic"}, "notes_on_the_results": {"notes": ["It isn't an altermagnet, since a translation takes one spin's atoms to the other's, which makes the two spins' bands the same at every k-point. None of the orders that were searched is one."]}}